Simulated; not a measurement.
{"material": "amorphous Hf₈₁Y₁₂Ti₇ oxide", "family": "amorphous high-κ oxides", "design": {"base": "Hf", "second": "Y", "second_percent": 12, "third": "Ti", "third_percent": 7, "fourth": null, "fourth_percent": 0, "nitrogen": 0}, "nominal_atomic_percent": {"Hf": 27.55, "O": 65.99, "Ti": 2.38, "Y": 4.08}, "method": "The learned potential PET-MAD-S 1.6 cooled 6 melts of about 100 atoms (starting temperature 4300 to 4500 K) at 94 to 290 K/ps, with its pressure corrected to DFT's, to 45% of their starting temperature, and then to 300 K in a few ps. r²SCAN+rVV10 then relaxed each glass's atoms and volume at 0 K. Springs kept the hot anions from pairing. So fast a quench leaves more disorder than a real glass has, and the composition may really crystallise or unmix. VASP then calculated the cells in r²SCAN+rVV10 at one k-point, without spin. A cell counts as relaxed if no force is over 0.15 eV/Å. A learned potential proposes how the ions follow a strain or a field, and directions in which it slides are pinned. That can leave one cell's modulus a fifth too high. The moduli are Voigt's averages, an upper bound. Neighbours are counted within 1.32 times the cation's usual distance to its three nearest anions, and their means are over the cations. The mean bond length averages each kind of bond's median. The formation energy is from the elements' crystals and molecules, whose runs had their own cutoff and k-meshes, with no correction. The electrons' responses are plain r²SCAN's. The spectrum is of independent electrons on a finer mesh, with the empty bands raised by HSE06's shift. Tauc's line is fitted where α is 30,000 to 200,000 per cm, and no gap is given where it ends well below the cells' lowest transitions. The index is at 633 nm, from ε∞ in a finite field, with that spectrum's dispersion.", "check_against_measurements": {"summary": "Against measurements on dense films and bulk glasses of oxides and oxynitrides, this method's mean error, and its root-mean-square error in a change, were: density 1% low and 5% (45 cases); Young's modulus 18% low and 21% (29 cases); index 1% high and 3% (34 cases); dielectric constant κ 3% low and 37% (76 cases); Tauc gap 13% low and 23% (31 cases, and 1 with no value). Over amorphous materials of all sorts, they were 1% high and 2% for 50 bond lengths, and 1% high and 13% for 53 coordination numbers. No formation energy or thermal conductivity was compared.", "properties": {"density": {"bar": "met", "least_change_taken_as_resolved": "12%"}, "Young's modulus": {"bar": "missed, with an error in a change of 21% (23% among films), against a bar of 11% and 64% for predicting no change", "least_change_taken_as_resolved": "26%"}, "refractive index": {"bar": "missed, with an error in a change of 4.1% among films, against a bar of 3.5% and 19% for predicting no change", "least_change_taken_as_resolved": "7%"}, "dielectric constant κ": {"bar": "missed, with an error in a change of 37% (45% among films), against a bar of 15% and 90% for predicting no change", "least_change_taken_as_resolved": "57%"}, "Tauc gap": {"bar": "missed, with an error in a change of 23%, against a bar of 9% and 39% for predicting no change", "least_change_taken_as_resolved": "26%"}, "mean bond length": {"bar": "missed, with an error in a change of 2.7% among films, against a bar of 2% and 22% for predicting no change", "least_change_taken_as_resolved": "4%"}, "mean coordination number": {"bar": "missed, with an error in a change of 13% (15% among films), against a bar of 10% and 69% for predicting no change", "least_change_taken_as_resolved": "17%"}}}, "density_g_per_cm3": {"mean": 8.62, "standard_error": 0.064, "cells": 6}, "youngs_modulus_gpa": {"mean": 136.171, "standard_error": 6.853, "cells": 6}, "refractive_index": {"mean": 2.096, "standard_error": 0.013, "cells": 4}, "static_dielectric_constant": {"mean": 18.565, "standard_error": 0.605, "cells": 4}, "tauc_gap_ev": {"mean": 4.582, "standard_error": 0.099, "cells": 4}, "mean_coordination": {"mean": 6.33, "standard_error": 0.065, "cells": 6}, "mean_bond_length_angstrom": {"mean": 2.116, "standard_error": 0.004, "cells": 6}, "formation_energy_ev_per_atom": {"mean": -3.714, "standard_error": 0.005, "cells": 6}, "reuss_lower_bound_on_youngs_modulus_gpa": 111.488, "neighbours": {"Hf": {"O": {"number": 6.364, "median_distance_angstrom": 2.103}}, "O": {"Hf": {"number": 2.665, "median_distance_angstrom": 2.103}, "Ti": {"number": 0.188, "median_distance_angstrom": 1.906}, "Y": {"number": 0.409, "median_distance_angstrom": 2.297}}, "Ti": {"O": {"number": 5.286, "median_distance_angstrom": 1.906}}, "Y": {"O": {"number": 6.708, "median_distance_angstrom": 2.297}}}, "spectrum": {"note": "Near and below the gap it includes the defect states that so fast a quench leaves.", "photon_energy_ev": [3.6, 4.1, 4.6, 5.1, 5.6, 6.1, 6.6, 7.1, 7.6], "epsilon_2": [0.0, 0.0, 0.014, 0.18, 0.548, 1.027, 1.799, 3.014, 4.265]}, "notes_on_the_results": {"remarks": ["1 of the 6 melts showed Bragg peaks at first, and ended amorphous only when cooled again, faster.", "HSE06's highest filled and lowest empty levels at Γ, which may be a defect's, lie 4.84, 4.68, 4.75, 4.46 eV apart in the cells. It puts the six levels on each side of the gap 1.23 eV further apart, on average, than r²SCAN does.", "Tauc's line is fitted to the cells' mean r²SCAN spectrum of independent electrons, raised by that much, where α is 30,000 to 200,000 cm⁻¹. α first reaches 10,000 cm⁻¹ at 4.95 eV and 100,000 cm⁻¹ at 5.90 eV.", "The cells' own indices are 2.088, 2.087, 2.076, 2.133, and those cells' mean density is 8.581 g/cm³."]}, "run_times": ["melt and quench on the learned potential PET-MAD-S 1.6 (with VASP's single points, to correct its pressure), 6 runs (97 to 100 atoms): 8,272 to 15,215 s each on 4 vCPUs (AMD EPYC).", "r²SCAN+rVV10 relaxation in VASP, 6 runs (97 to 100 atoms): 273 to 1,147 s each on 16 vCPUs (AMD EPYC, Intel Xeon).", "r²SCAN response to a field in VASP, 4 runs (100 atoms): 1,525 to 2,712 s each on 16 vCPUs (AMD EPYC).", "r²SCAN+rVV10 force constants in VASP, 4 runs (100 atoms): 681 to 1,197 s each on 16 vCPUs (AMD EPYC, Intel Xeon).", "r²SCAN+rVV10 elastic constants in VASP, 6 runs (97 to 100 atoms): 965 to 4,172 s each on 16 vCPUs (AMD EPYC, Intel Xeon).", "HSE06 levels in VASP, 4 runs (100 atoms): 257 to 417 s each on 16 vCPUs (AMD EPYC).", "r²SCAN optical spectrum in VASP, 4 runs (100 atoms): 504 to 1,034 s each on 16 vCPUs (AMD EPYC, Intel Xeon)."]}